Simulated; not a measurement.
{"material": "amorphous SiO₂/largely crystalline HfO₂ with an oxide layer of 75% Ba and 25% Rb", "family": "dipole layers between amorphous silica and largely crystalline hafnia", "design": {"dopant": "Ba", "codopant": "Rb", "share": 25}, "added_cations_1e14_per_cm2": {"Ba": 5.44, "Rb": 1.81}, "method": "Learned potentials made this structure. NEP89 quenched the two films, and PET-MAD relaxed them, and then, with every mass set to 25 u, melted the middle of the stack at 5000 K, held it at 3200 K for 4.5 ps, cooled it to 1400 K in 9 ps and then to 100 K, and relaxed it. r²SCAN at 500 eV (PAW, Γ point, dipole correction) then relaxed it for up to 12 steps, towards 0.12 eV/Å. Atoms tagged 0 stayed where the potentials put them, and those tagged 2 moved as one body. The undoped stacks' and crystalline oxides' values were calculated beforehand in the DFT code, with the same PAW files. A threshold shift is the vacuum step of a blank, which is the same stack with a layer of HfO₂, less this stack's.", "check_against_measurements": "This method missed its check: for six elements, differences between mean shifts were 0.32 V off, where 0.25 was allowed and predicting no change gives 0.44. That supports a large change's direction, and not its size. The other quantities are unchecked. No measured shift was compared for Ba. No measured shift was compared for Rb.", "limits": "There is no silicon channel, gate metal or fixed charge, and the layer was put at the interface by hand. The potentials have no explicit long-range electrostatics. PET-MAD's energies favour large dipoles more than r²SCAN's do, so it probably exaggerates differences between layers. The slab's free faces can set its gap. The melt's height is fixed by an assumed volume for each oxide, which the added thickness mostly repeats.", "note": "This is one small glass. Its step scatters from glass to glass by 0.6 to 1.2 V, depending on the layer, so only the mean of many is a prediction. A state's shares are as the DFT code divides it among the atoms, and another division would give other shares.", "zero_of_the_shifts": "The blank only adds HfO₂ to HfO₂, which should shift nothing, yet its vacuum step lies 0.26 ± 0.05 V from that of the stack with no layer, for an unknown cause. So the zero of these shifts is unsure by about that much, and those from the blank were mostly more negative than the measured ones.", "threshold_shift_of_all_cells_V": {"mean": -1.419, "standard_error": 0.091, "cells": 123, "mean_from_the_stack_with_no_layer": -1.155}, "r2SCAN": {"vacuum_step_hafnia_less_silica_eV": 0.7, "slab_gap_eV": 3.327, "highest_filled_state_shares": {"Si": 0.0, "O": 0.96, "Hf": 0.04, "Ba": 0.0, "Rb": 0.0}, "lowest_empty_state_shares": {"Si": 0.29, "O": 0.66, "Hf": 0.0, "Ba": 0.01, "Rb": 0.03}, "threshold_shift_V": -2.326, "largest_force_left_eV_per_angstrom": 0.226, "dopants": {"Ba": {"effective_coordination_number": 5.93, "oxygen_bond_angstrom": 2.738, "share_of_its_oxygens_on_Si": 0.58, "share_of_its_oxygens_on_Hf": 0.64}, "Rb": {"effective_coordination_number": 6.02, "oxygen_bond_angstrom": 3.055, "share_of_its_oxygens_on_Si": 1.0, "share_of_its_oxygens_on_Hf": 0.14}}, "Si_O_Si_bridges": 41, "oxygens_on_one_Si": 14, "O_O_bonds": 0}, "structure_from_the_learned_potentials": {"cell_angstrom": [10.5, 10.5, 30.0], "elements": "Si Si O O Si O O Si O Si Si Si O O O O Si Si O O O O Si O O O O O Si O Si O O O O O Si O Si O Si O O O O O O O O O Si O Si Si Si Si O Si O O O O O Si Si O O O O O O Si O O O O O O Hf O O O O O Hf O O Hf O Hf O O Hf O O O Hf Hf O Hf Hf O O Hf O O O O Hf Hf O Hf Hf Hf O O O O Hf O O O O O O O Hf O Hf Hf O O Hf O O O O Hf Hf Hf O Hf O O O O Ba Rb O Ba O Ba Ba Ba O Rb Ba O O", "tags": "100111101110010111010010101001011010100111000111111010001110000100111010112212212112222221111121121222211212222121211112221111112122212121211122111111111111111", "positions_angstrom": [[5.358, 3.934, 10.987], [10.06, 7.42, 6.469], [2.42, 7.739, 7.608], [3.455, 8.032, 9.92], [9.178, 10.168, 10.555], [0.447, 3.343, 9.647], [9.109, 5.508, 10.106], [6.4, 3.985, 7.016], [5.725, 2.422, 10.597], [1.838, 3.979, 13.704], [6.138, 0.12, 16.502], [7.18, 6.887, 6.163], [9.618, 8.591, 7.521], [1.824, 2.452, 13.04], [2.889, 2.609, 8.532], [0.786, 10.438, 13.151], [9.829, 2.711, 10.703], [7.936, 4.568, 9.716], [6.654, 5.325, 6.073], [9.556, 3.318, 12.115], [2.307, 5.9, 5.812], [6.117, 7.909, 5.432], [4.864, 4.763, 13.833], [0.992, 3.598, 7.006], [4.119, 4.464, 10.118], [8.722, 7.001, 5.603], [1.455, 5.136, 12.649], [6.251, 1.048, 8.58], [8.091, 9.01, 7.886], [4.9, 3.878, 12.476], [3.432, 8.661, 8.458], [2.124, 0.696, 10.927], [0.777, 4.082, 14.976], [0.709, 1.144, 8.453], [8.235, 2.846, 9.924], [4.889, 4.062, 7.585], [8.377, 8.536, 15.612], [2.571, 5.163, 8.286], [4.986, 8.916, 6.057], [9.406, 9.414, 14.672], [1.494, 0.075, 9.486], [0.301, 9.507, 9.949], [0.806, 8.001, 5.565], [0.138, 6.085, 7.23], [6.625, 2.439, 6.434], [5.322, 0.844, 15.226], [6.644, 4.885, 10.692], [8.863, 8.22, 17.08], [9.946, 1.116, 10.702], [7.785, 7.282, 14.746], [2.01, 0.894, 12.572], [2.778, 10.134, 8.45], [10.151, 9.247, 13.192], [1.266, 2.675, 8.341], [3.678, 4.028, 8.652], [6.469, 0.862, 6.955], [6.17, 4.368, 14.632], [3.84, 0.112, 14.94], [7.274, 2.884, 18.837], [7.447, 4.266, 8.215], [7.717, 10.283, 6.899], [4.834, 8.659, 7.664], [3.55, 8.438, 5.371], [6.944, 1.623, 9.939], [1.484, 5.181, 7.06], [7.299, 7.582, 7.649], [4.92, 6.394, 13.511], [8.225, 9.328, 9.449], [7.574, 0.554, 10.9], [5.354, 0.035, 6.03], [3.348, 0.392, 13.375], [2.321, 7.546, 5.993], [10.126, 7.517, 19.91], [2.507, 4.01, 17.162], [3.728, 4.324, 24.578], [6.173, 7.818, 24.626], [9.491, 9.967, 19.347], [6.493, 6.066, 22.814], [7.61, 0.819, 23.094], [0.202, 7.772, 12.944], [3.772, 6.063, 22.618], [9.631, 2.204, 19.38], [4.944, 7.8, 20.319], [9.027, 9.566, 22.617], [7.61, 4.318, 23.1], [8.981, 7.819, 24.575], [3.727, 0.819, 24.569], [2.361, 7.816, 23.096], [6.168, 0.814, 24.619], [3.111, 3.985, 19.074], [6.87, 9.314, 15.712], [3.337, 4.406, 14.351], [8.384, 8.119, 19.082], [2.106, 4.216, 20.948], [8.974, 0.821, 24.57], [7.37, 0.96, 17.068], [0.943, 5.173, 16.886], [10.275, 6.066, 24.203], [1.928, 7.84, 20.96], [2.362, 4.318, 23.1], [5.026, 9.564, 24.197], [6.492, 2.569, 22.812], [1.247, 9.567, 22.816], [7.948, 0.99, 19.173], [6.937, 9.556, 19.009], [6.172, 4.314, 24.629], [4.678, 5.216, 19.382], [9.02, 2.572, 22.618], [5.024, 6.065, 24.205], [2.358, 0.818, 23.098], [3.771, 2.574, 22.619], [0.86, 6.096, 20.611], [7.613, 7.816, 23.099], [3.518, 0.754, 18.495], [1.242, 6.066, 22.809], [1.151, 0.742, 21.138], [1.42, 6.896, 16.233], [7.404, 7.845, 20.974], [0.628, 2.605, 20.668], [8.979, 4.324, 24.575], [3.774, 9.564, 22.613], [1.241, 2.567, 22.808], [4.36, 2.532, 18.426], [4.357, 0.203, 20.119], [1.884, 2.247, 19.122], [1.901, 9.902, 18.757], [0.754, 9.473, 20.299], [10.111, 4.483, 20.583], [10.274, 9.566, 24.205], [6.111, 6.119, 20.517], [0.923, 7.814, 24.625], [0.917, 0.818, 24.627], [5.023, 2.567, 24.204], [7.349, 4.558, 21.001], [0.922, 4.314, 24.626], [1.696, 5.716, 18.848], [3.73, 7.817, 24.568], [5.81, 9.538, 20.727], [10.272, 2.567, 24.202], [8.553, 4.274, 19.318], [5.149, 6.68, 16.508], [5.716, 7.559, 14.998], [6.497, 9.565, 22.806], [9.02, 6.069, 22.617], [7.483, 6.147, 18.936], [7.232, 0.686, 20.979], [1.099, 6.722, 10.324], [6.039, 7.862, 10.784], [4.915, 10.166, 17.445], [0.555, 1.659, 16.881], [4.258, 9.001, 14.862], [2.382, 7.282, 14.067], [3.434, 7.68, 18.205], [5.886, 4.13, 17.103], [9.652, 4.579, 17.579], [7.426, 1.736, 13.569], [9.315, 5.444, 13.356], [9.043, 9.47, 12.024], [2.756, 0.554, 16.05]]}, "structure_after_r2SCAN": {"cell_angstrom": [10.5, 10.5, 30.0], "elements": "Si Si O O Si O O Si O Si Si Si O O O O Si Si O O O O Si O O O O O Si O Si O O O O O Si O Si O Si O O O O O O O O O Si O Si Si Si Si O Si O O O O O Si Si O O O O O O Si O O O O O O Hf O O O O O Hf O O Hf O Hf O O Hf O O O Hf Hf O Hf Hf O O Hf O O O O Hf Hf O Hf Hf Hf O O O O Hf O O O O O O O Hf O Hf Hf O O Hf O O O O Hf Hf Hf O Hf O O O O Ba Rb O Ba O Ba Ba Ba O Rb Ba O O", "tags": "100111101110010111010010101001011010100111000111111010001110000100111010112212212112222221111121121222211212222121211112221111112122212121211122111111111111111", "positions_angstrom": [[5.437, 3.974, 10.927], [10.06, 7.42, 6.469], [2.42, 7.739, 7.608], [3.481, 8.032, 9.914], [9.228, 10.208, 10.552], [0.5, 3.361, 9.656], [9.186, 5.555, 9.92], [6.4, 3.985, 7.016], [5.779, 2.479, 10.475], [2.184, 3.758, 13.766], [6.456, 0.002, 16.345], [7.18, 6.887, 6.163], [9.618, 8.591, 7.521], [2.147, 2.367, 12.875], [2.889, 2.609, 8.532], [0.969, 10.397, 13.088], [9.889, 2.764, 10.746], [7.992, 4.608, 9.682], [6.654, 5.325, 6.073], [9.645, 3.475, 12.11], [2.307, 5.9, 5.812], [6.117, 7.909, 5.432], [5.128, 4.694, 13.796], [0.992, 3.598, 7.006], [4.135, 4.468, 10.119], [8.722, 7.001, 5.603], [1.687, 5.005, 12.871], [6.251, 1.048, 8.58], [8.091, 9.01, 7.886], [5.138, 3.816, 12.442], [3.432, 8.661, 8.458], [2.253, 0.612, 10.87], [1.241, 3.536, 15.082], [0.709, 1.144, 8.453], [8.304, 2.885, 9.93], [4.889, 4.062, 7.585], [8.63, 8.431, 15.479], [2.571, 5.163, 8.286], [4.986, 8.916, 6.057], [9.68, 9.341, 14.605], [1.517, 0.07, 9.477], [0.297, 9.549, 9.932], [0.806, 8.001, 5.565], [0.138, 6.085, 7.23], [6.625, 2.439, 6.434], [5.597, 0.737, 15.093], [6.686, 4.96, 10.608], [9.151, 8.108, 16.929], [10.009, 1.167, 10.766], [8.054, 7.18, 14.607], [2.226, 0.796, 12.51], [2.778, 10.134, 8.45], [10.341, 9.201, 13.088], [1.266, 2.675, 8.341], [3.678, 4.028, 8.652], [6.469, 0.862, 6.955], [6.496, 4.403, 14.545], [4.116, -0.023, 14.86], [7.62, 2.685, 18.65], [7.447, 4.266, 8.215], [7.717, 10.283, 6.899], [4.834, 8.659, 7.664], [3.55, 8.438, 5.371], [7.006, 1.653, 9.905], [1.484, 5.181, 7.06], [7.299, 7.582, 7.649], [5.062, 6.314, 13.455], [8.25, 9.363, 9.439], [7.64, 0.596, 10.88], [5.354, 0.035, 6.03], [3.547, 0.241, 13.312], [2.321, 7.546, 5.993], [10.52, 7.382, 19.82], [3.36, 4.26, 17.106], [4.325, 4.12, 24.416], [6.77, 7.614, 24.464], [9.877, 9.807, 19.143], [7.09, 5.862, 22.652], [8.207, 0.615, 22.932], [0.418, 7.746, 12.79], [4.369, 5.859, 22.455], [9.94, 1.969, 19.359], [5.436, 7.566, 20.292], [9.624, 9.362, 22.455], [8.208, 4.114, 22.938], [9.578, 7.615, 24.412], [4.324, 0.615, 24.407], [2.958, 7.612, 22.933], [6.765, 0.61, 24.456], [3.578, 3.824, 19.018], [7.132, 9.194, 15.542], [3.677, 4.196, 14.373], [8.781, 7.952, 18.957], [2.533, 4.03, 20.834], [9.572, 0.617, 24.408], [7.738, 0.777, 16.888], [1.397, 4.771, 16.84], [10.872, 5.862, 24.041], [2.371, 7.652, 20.788], [2.959, 4.114, 22.938], [5.623, 9.36, 24.035], [7.089, 2.365, 22.649], [1.844, 9.363, 22.654], [8.26, 0.806, 19.052], [7.289, 9.355, 18.899], [6.769, 4.11, 24.467], [5.145, 5.014, 19.392], [9.617, 2.368, 22.455], [5.621, 5.861, 24.043], [2.955, 0.614, 22.936], [4.368, 2.37, 22.457], [1.193, 5.912, 20.544], [8.21, 7.612, 22.937], [3.82, 0.577, 18.322], [1.84, 5.862, 22.646], [1.617, 0.559, 20.948], [1.143, 6.351, 15.811], [7.901, 7.643, 20.835], [1.037, 2.426, 20.535], [9.576, 4.12, 24.413], [4.372, 9.36, 22.451], [1.838, 2.363, 22.646], [4.734, 2.295, 18.447], [4.638, -0.164, 19.906], [2.154, 2.178, 18.833], [2.173, 9.706, 18.572], [1.135, 9.271, 20.201], [10.528, 4.275, 20.392], [10.871, 9.362, 24.042], [6.643, 5.893, 20.442], [1.52, 7.61, 24.463], [1.514, 0.614, 24.465], [5.62, 2.363, 24.042], [7.843, 4.306, 20.86], [1.519, 4.11, 24.463], [1.994, 5.525, 18.765], [4.328, 7.613, 24.406], [6.174, 9.357, 20.649], [10.87, 2.363, 24.04], [8.968, 4.009, 19.139], [5.48, 6.616, 16.466], [5.984, 7.434, 14.911], [7.094, 9.361, 22.644], [9.618, 5.865, 22.455], [7.944, 5.929, 18.796], [7.589, 0.509, 20.849], [1.056, 6.571, 10.462], [6.048, 7.938, 10.859], [5.268, 10.032, 17.308], [0.606, 0.853, 16.973], [4.525, 8.873, 14.767], [2.562, 7.219, 14.044], [3.883, 7.452, 18.374], [6.126, 4.008, 17.013], [10.081, 4.179, 17.403], [7.645, 1.804, 13.513], [9.759, 5.237, 14.017], [9.145, 9.49, 12.02], [3.07, 0.399, 16.014]]}, "run_times": ["melt and quench of 2 cells with the learned potential PET-MAD, 64 runs (159 atoms): 1,761 to 6,635 s each on 4 vCPUs (AMD EPYC, Intel Xeon).", "r²SCAN relaxation, 123 runs (159 atoms): 126 to 4,817 s each on 16 vCPUs (AMD EPYC, Intel Xeon).", "HSE06 single point, 4 runs (159 atoms): 655 to 1,001 s each on 16 vCPUs (Intel Xeon)."]}